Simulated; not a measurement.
{"fragment": "SiC", "formula": "SiC", "face": "Rh(111)", "about": "Part of a survey of atoms and small clusters of C, B, Si and P, some with N or O, which a precursor or co-reactant might leave in the thermal atomic layer deposition of Rh on itself. The slab was cut from the crystal at rev-vdW-DF2's lattice (a = 3.811 Å), and is 6.6 Å thick, with its lowest 50% of atoms held. In rev-vdW-DF2's tests of this slab with Cl, CO and an adatom, a finer k-mesh than the energies' moved an energy of adsorption by up to 0.01 eV (0.6%), a wider cell (where the site was the same) by 0.04 eV (2.1%), and more held layers by 0.06 eV (3.0%), where the percentages are of those energies' mean size. The clean slab has no moment in rev-vdW-DF2, but r²SCAN+rVV10 has a magnetic state that is 3 meV an atom lower, which isn't used.", "method": "Plane-wave PAW DFT. rev-vdW-DF2 made the structures and vibrations, from starts that learned potentials proposed, and r²SCAN+rVV10, optB88-vdW and RPBE are single points on those structures. optB88-vdW is close kin to rev-vdW-DF2, so their agreement shows little, and RPBE has no dispersion, so it binds large fragments too weakly. A star marks what is adsorbed. Each fragment is alone in its cell on a clean face, where a film that grows is crowded and rough. Energies are electronic, with no zero-point energy unless they say so. The slab is Rh64, with its lowest 32 atoms held, in a cell of 1.01 nm² by 22.5 Å, with a dipole correction. Its k-mesh is 2×2 shifted for structures and 3×3 shifted for energies, which are extrapolated from a Gaussian smearing of 0.2 eV. Each energy had a search for lower electronic states. rev-vdW-DF2's also tested for a magnet, and the other methods have spin only where it found one. Free molecules and solids were relaxed in rev-vdW-DF2 too, in cells and meshes of their own, and each method has one cutoff for them and the slab. Atoms count as bonded within 1.22 times the sum of their covalent radii plus 0.1 Å, and hollows of different stacking aren't told apart. Wavenumbers are with the slab held still, so by the reduced mass the stretch of a bond to one of its atoms is too low, by up to about half where that atom is much the lighter.", "search": "The learned potential PET-MAD relaxed 40 starts, which were made by docking it at random sites. It then tried 16 changes to the lowest. Another learned potential relaxed 48 more starts. DFT relaxed 2 of the proposed structures.", "known_errors": ["Against 9 binding energies of H, O and small molecules on Ru, Rh and Ir, derived from measurements, the mean absolute error was 0.33 eV (29% of the mean size) in rev-vdW-DF2, 0.49 (43%) in r²SCAN+rVV10, 0.33 (29%) in optB88-vdW and 0.29 (25%) in RPBE. In rev-vdW-DF2, all of them were too strong. RPBE's error is mostly that of NH₃ and two alkanes, which it binds too weakly or not at all. In rev-vdW-DF2, 7 differences between them of over 0.2 eV (0.61 on average) were 25% off, and 100% had the right sign. So rev-vdW-DF2 missed our pass mark (0.2 eV and 25%, with differences under 50% off and 85% right in sign). Trends between faces are barely tested. No measured case had a halogen, a precursor or a large ligand, or was on Mo or a compound.", "No measured case had B, Si, P, a bare cluster or a C–C scission, and the error in an energy of formation grows with each atom.", "A random 75 early fragments were searched again, about three times as hard and from another seed. In rev-vdW-DF2 that found a state over 0.1 eV lower (3% of a mean formation energy) in 6 of them, by at most 0.8 eV. The larger ones among them had had about 50 to 65 starts on PET-MAD, where later ones have 112."], "first_starts_that_became_something_else_on_PET-MAD": {"C* + Si*": 2}, "formation_energy_eV": {"reaction": "CH4(g) + SiH4(g) → SiC* + 4 H2(g)", "rev-vdW-DF2": 0.37, "r²SCAN+rVV10": 0.45, "optB88-vdW": 0.55, "RPBE": 1.09, "range": "0.72 eV, 117% of their mean size (0.18 eV without RPBE)", "signs": "agree"}, "in_rev-vdW-DF2": {"bonded": "C to 3 Rh; Si to 3 Rh", "bonds_to_the_slab_Å": {"C1–Rh(s)": [1.9, 1.98, 1.99], "Si2–Rh(s)": [2.35, 2.53, 2.54]}, "own_bonds_Å": {"C1–Si2": 1.93}, "bader_charge_e": 0.04, "bader_charges_e": {"C1": -0.91, "Si2": 0.95}, "work_function_eV": {"clean": 5.43, "with_it": 5.35}, "d_band_centre_of_the_bonded_atoms_when_clean_eV": -1.77, "largest_move_of_a_slab_atom_Å": 0.12, "wavenumbers_cm-1": "92 230 271 411 485 664", "poses_and_their_eV_above_it_on_the_structures_mesh": [["C to 3 Rh; Si to 3 Rh", 0.0], ["C to 3 Rh; Si to 3 Rh", 0.1]], "structure_Å": "C1 0.00 0.00 1.18; Si2 -0.02 -1.77 1.95; Rh(s) 1.42 -0.84 0.07; Rh(s) -0.01 1.58 0.11; Rh(s) -1.42 -0.83 0.07; Rh(s) 0.00 -3.20 0.07"}, "run_times": ["a search for a fragment's poses with the learned potential PET-MAD (66 atoms): 150 s on 16 vCPUs (Intel Xeon).", "relaxations with a learned potential, and not DFT (66 atoms): 4 s on one shared H100.", "rev-vdW-DF2 relaxation of a slab, 3 runs (64 to 66 atoms): 27 to 94 s each on 16 vCPUs (AMD EPYC, Intel Xeon).", "rev-vdW-DF2 single point on a slab, with a search for lower electronic states, 3 runs (64 to 66 atoms): 21 to 624 s each on 16 vCPUs (AMD EPYC, Intel Xeon).", "r²SCAN+rVV10 single point on a slab, with a search for lower electronic states, 2 runs (64 to 66 atoms): 103 to 228 s each on 16 vCPUs (AMD EPYC, Intel Xeon).", "optB88-vdW single point on a slab, with a search for lower electronic states, 2 runs (64 to 66 atoms): 37 to 43 s each on 16 vCPUs (AMD EPYC).", "RPBE single point on a slab, with a search for lower electronic states, 2 runs (64 to 66 atoms): 26 to 271 s each on 16 vCPUs (AMD EPYC, Intel Xeon).", "rev-vdW-DF2 force constants of an adsorbate by finite differences in the DFT code (66 atoms): 661 s on 16 vCPUs (Intel Xeon)."]}